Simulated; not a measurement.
{"formula": "NiPd12Al3", "space_group": "P4/mmm", "property": "altermagnetism and spin splitting", "method": {"name": "r²SCAN", "program": "dft", "known_error": "Its classing of a given order agreed with a second analysis for all 137 antiferromagnets in our tests, so it is as sure as the calculated order and structure."}, "notes": ["In the calculated order, spins are opposed in half of the Ni–Ni pairs at 3.87 Å and in all at 5.48 Å. The real crystal's pattern can be another.", "The remaining notes are on the crystal's structure and ground state.", "r²SCAN can give a metal moments that are too large, or that the real one lacks, and can choose the wrong order."], "structure": {"cell": {"a": 3.873, "c": 15.329}, "sites": [["Ni", "1a", 0, 0, 0], ["Pd", "1c", 0.5, 0.5, 0], ["Pd", "1d", 0.5, 0.5, 0.5], ["Pd", "2h", 0.5, 0.5, 0.2477], ["Pd", "4i", 0, 0.5, 0.1239], ["Pd", "4i", 0, 0.5, 0.3737], ["Al", "1b", 0, 0, 0.5], ["Al", "2g", 0, 0, 0.2493]], "relaxed_in": "r²SCAN", "starting_structure": "a calculated one from the Alexandria database"}, "values": {"is_altermagnet": false, "largest_spin_moment_within_a_sphere_μB": 0.94}, "ground_state": {"method": "r²SCAN", "program": "dft", "energy_above_hull_meV_per_atom": 60, "magnetic_order": "antiferromagnetic"}, "notes_on_the_results": {"notes": ["It isn't an altermagnet, since a translation takes one spin's atoms to the other's, which makes the two spins' bands the same at every k-point. None of the orders that were searched is one."]}}